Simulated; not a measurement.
{"formula": "Ag2MgAlSe4", "space_group": "I-4", "property": "Bader charges", "method": {"name": "r²SCAN+rVV10, with Bader's analysis of the density", "program": "our DFT code", "known_error": "In our tests on over 100 crystals, our DFT code's and VASP's mean charges of an element differed by 0.01 e in the median, and by about 0.3 e at most, in perchlorates, where our DFT code's match a calculation with all the electrons."}, "notes": ["A Bader charge is not an oxidation state: in a salt it's usually smaller, and in an alloy it also counts how the atoms share the space.", "Our own script averages the atoms' charges, and gives any maximum of the density on a bond between two like atoms of a non-metal or metalloid to those atoms.", "Electrons between the atoms, as in an electride, count as an atom's unless the density has a maximum there."], "values": {"mean_charges_e": {"Ag": 0.37, "Mg": 1.64, "Al": 2.23, "Se": -1.15}, "mean_basin_volumes_Å3": {"Ag": 22.9, "Mg": 6.8, "Al": 6.2, "Se": 35.6}}, "structure": {"cell": {"a": 5.988, "c": 11.219}, "sites": [["Ag", "2a", 0, 0, 0], ["Ag", "2c", 0, 0.5, 0.25], ["Mg", "2b", 0, 0, 0.5], ["Al", "2d", 0, 0.5, 0.75], ["Se", "8g", 0.2302, 0.2635, 0.6308]], "relaxed_in": "r²SCAN+rVV10", "starting_structure": "a calculated one from the Alexandria database"}, "ground_state": {"method": "r²SCAN+rVV10", "program": "our DFT code", "energy_above_hull_meV_per_atom": 92, "magnetic_order": "none"}, "run_times": {"this_property": ["Our DFT code, r²SCAN+rVV10 single point with Bader charges (8 atoms, 432 k-points): 83 s on 4 vCPUs (Intel Xeon)."]}}